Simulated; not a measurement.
{"defect": "N in place of Si", "passivant": "H", "place": "3.8 Å into the Si₀.₇₅Ge₀.₂₅ from interface 1, strained Si₀.₇₅Ge₀.₂₅(001) under SiO₂", "stack": "SiO₂ on strained Si₀.₇₅Ge₀.₂₅(001)", "series": ["H beside an impurity on one Si site of Si₀.₇₅Ge₀.₂₅ (at Si88) in a stack of SiO₂ on strained Si₀.₇₅Ge₀.₂₅(001), by the impurity", "H beside N on the Si site of Si₀.₇₅Ge₀.₂₅ in a stack of SiO₂ on strained Si₀.₇₅Ge₀.₂₅(001), by its depth at interface 1, strained Si₀.₇₅Ge₀.₂₅(001) under SiO₂"], "model": "The clean cell has 208 atoms and is 10.9 × 10.9 Å in the plane. It repeats 18 Å of Si₀.₇₅Ge₀.₂₅ and 12 Å of amorphous SiO₂, with no vacuum. In the plane the Si₀.₇₅Ge₀.₂₅ has r²SCAN's lattice constant of Si (a = 5.444 Å). The alloy is ordered, but its atoms that bond to the film's anions are all Si, and so are those that bear H. Its band edges are those of a 16-atom cell of another order, which in r²SCAN lay within 0.06 eV (about 10% of the gap) of the mean of six random 64-atom ones. The film is one small, fully bonded network of about 2.2 g/cm³, which stands in for the glass. The channel's atoms with one, two and three bonds to O number 2, 5 and 2 at interface 1, and 2, 5 and 0 at interface 2. The cell has the bonds of a model of SiO₂ on Si(001). That is one of 48 networks that were annealed by switching bonds under a model of springs, with six H atoms on chosen sorts of site. The learned potential PET-MAD relaxed the lowest, and r²SCAN chose among eight for a low energy, a clean gap, a small field in the channel and a usual density. The cell was aged until 47 anneals and pushes with PET-MAD proposed nothing that r²SCAN put 0.01 eV lower. r²SCAN then relaxed its atoms and its period. A real interface has many local structures, and this is only one. The disorder of so small a cell leaves a built-in field of about 0.5 V/nm in the film, in HSE06, which shifts its levels with depth. The alloy's order has two planes of pure Si and two of half Ge in turn, which a trend with depth will follow. The three planes beside interface 2 have no Ge.", "method": "Plane-wave PAW DFT in our DFT code, with waves that fade out about a cutoff of 510 eV and end at 561, the one k-point (¼, ¼, ¼) and 0.01 eV of Gaussian smearing. The meta-GGA r²SCAN and the screened hybrid HSE06 each relaxed all the atoms, at a fixed lattice. The learned potential PET-MAD, which knows no charge, relaxed 48 starts of the bare defect and 84 with the passivant, and proposed their forms. Rough neutral single points, and then the relaxed states' orbitals, suggested which charges could be stable with the Fermi level between about -0.2 and 1.2 eV on HSE06's scale below. No charge past ±4 was tried, nor past ±2 in a cell that differs from the clean one only by an O atom or an added H. r²SCAN relaxed the likeliest forms, and any that were built by rule, with the charge +1, 0 or −1 when bare and +2, +1, 0, −1 or −2 with the passivant. In each charge that the bare defect or the passivated one held, it also relaxed any new form among the lowest two that another learned potential found from those forms and 32 or more distortions. For the bare and the passivated defect that search had two rounds, whose starts and forms are counted together, repeats included. The second had more and other distortions, and handed up to twice as many forms to r²SCAN. HSE06 relaxed the lowest of them, and further starts. Each charge's lowest state was then solved again with a free spin and a search for lower electronic states. A charge counts only if it stays at the defect, and its periodic images are removed by this study's own solution of Komsa and Pasquarello's model for layered dielectrics. The single points are only of the charges that HSE06 holds. So small a cell can't show a shallow level. A layer's band edges are calculated apart, in the same functional on a k-mesh, and lined up by the potential at its inner atoms. They are the bulk material's, and lack a thin layer's confinement, though a monolayer's are those of the lone sheet. A crystal's have r²SCAN's shift from spin–orbit coupling, which nothing else has, and a glass's lie in the tails of its bands. No energy has vibrations or temperature.", "known_errors": "Against 10 measured activation energies of H₂'s reaction with dangling bonds and of the H's loss, with zero-point terms, HSE06 was 0.35 eV off on average (16% of their size). That missed our marks, but beat predicting no change between like cases. The others' mean misses were: HISS 0.36 eV (17%), r²SCAN 0.39 eV (18%). At the Si and Ge of a channel, its barriers counted from H₂ in the gas were on average 0.33 eV too low (21%), and its energies to free an H atom 0.48 eV too high (18%). Some of the measured barriers count from H₂ dissolved in the oxide, which could move that first error by 0.1 eV (6%) either way. Those are all in Si, SiGe, SiC or SiO₂, and no other material's, passivant's or step's energy was checked. r²SCAN's anharmonic X–H stretches were on average 2.6% from 12 measured ones, some of them on free surfaces. That failed our check, as it did no better between like cases than predicting no change. Against 10 measured levels of dangling bonds at Si and SiC under SiO₂, HSE06 was 0.58 eV off on average (28% of the gap). That failed our check, as it did no better between like cases than predicting no change. On Si its +1/0 levels were on average 0.31 eV too low (28%), and its 0/−1 levels 0.13 eV too high (12%). On SiC those of a C adatom over a second-layer C, which may not be the measured centre, were 2.01 eV too high (62%). Against 46 measured levels of main-group defects in bulk crystals, placed in the middle of such stacks' channels, HSE06 gave a value for 43, and was 0.13 eV off on average (7% of the gap). That missed our marks, but beat predicting no change between like cases. Against 24 measured levels of transition metals placed likewise, HSE06 was 0.18 eV off on average (13% of the gap). That passed our check. Against 9 measured levels in insulators, which are less surely assigned, HSE06 gave a value for 7, and was 0.54 eV off on average (8% of the insulator's calculated gap), mostly too low. That missed our marks, but beat predicting no change between like cases. Against 36 measured valence offsets at insulators, HSE06 was 0.73 eV off on average (36% of their size), mostly too low. That missed our marks, but beat predicting no change between like cases. HSE06's isotropic hyperfine couplings were a median of 22% from 9 measured ones. That missed our marks, but beat predicting no change between like cases. A 4×4 k-mesh moved r²SCAN's formation energies of seven defects by up to 0.03 eV (about 1%) in a stack on Si that is 12 Å wide, and a Si vacancy's by 0.18 eV (about 5%) in one of 11 Å. The search for forms had one round unless the method says two, and it can miss a lower one, above all in a glass. After one round, a harder search put some charge over 0.1 eV lower in r²SCAN in 18 of 70 random defects, by 0.55 eV on average (19% of those formation energies) and up to 1.3. After two, a third round did so in 8 of 50 others, by 0.47 eV on average (23% of those formation energies) and up to 1.0. A state with fewer than two unpaired electrons had our DFT code's light search for lower electronic states, and its standard one lowered none of 180 such states. In 139 defects, VASP's r²SCAN levels on the same structures differed by 0.02 eV on average (0.8% of the first layer's HSE06 gap). In 73 cases drawn at random, a wider search from another seed found a passivated form over 0.1 eV lower in r²SCAN for 21, by up to 3.44 eV (74% of its binding energy). In 69 cases, VASP's r²SCAN binding energy on the same structures differed by 0.03 eV on average (0.5%).", "notes": ["In HSE06's charge 0 the passivant isn't bonded to N209, as it is in the rest. A level between the two sorts moves the passivant, which may have a barrier.", "The lone interstitial: In HSE06's charge +1 it brings the new bonds Si55–H209 and Ge61–H209. In HSE06's charge −1 it brings the new bond Si64–H209.", "At a level outside the gap of Si₀.₇₅Ge₀.₂₅, one of the two charges would in time give its carrier to those bands. It stays at the defect here, since this thin cell's gap is wider or its own atoms hold it.", "With the passivant: In charge 0 the atoms ended in different forms in HSE06 and r²SCAN, so part of their difference is one of structure."], "conventions": "Edges, levels and orbitals count from each functional's own valence edge of Si₀.₇₅Ge₀.₂₅, where that layer comes nearest to the bare defect, though a lone interstitial inside that layer counts from the edge at its own place. A built-in field makes that edge vary with depth, which moves any energy that changes the charge. A binding energy is what it takes to remove the passivant, and a reaction energy is negative where passivation gives energy off. An energy at an edge or at mid-gap has the Fermi level there in Si₀.₇₅Ge₀.₂₅, and each defect in its lowest held charge. Atoms keep their numbers in the clean stack, added ones follow those, and z runs across the layers. Each near atom is at its periodic image nearest the defect, so a bond may cross the cell's edge. An IAO charge is an atom's charge in our DFT code's intrinsic atomic orbitals.", "band_edges_eV": {"HSE06": {"Si₀.₇₅Ge₀.₂₅": {"valence": 0.0, "conduction": 0.91}, "amorphous SiO₂": {"valence": -3.73, "conduction": 3.74}}, "HISS": {"Si₀.₇₅Ge₀.₂₅": {"valence": 0.0, "conduction": 1.17}, "amorphous SiO₂": {"valence": -4.25, "conduction": 4.29}}, "TASK": {"Si₀.₇₅Ge₀.₂₅": {"valence": 0.0, "conduction": 0.84}, "amorphous SiO₂": {"valence": -3.55, "conduction": 4.95}}, "r²SCAN": {"Si₀.₇₅Ge₀.₂₅": {"valence": 0.0, "conduction": 0.57}, "amorphous SiO₂": {"valence": -3.13, "conduction": 3.23}}, "G₀W₀ from HSE06, in the bulk crystal, on HSE06's scale, with no like correction to the defect's levels": {"known_error": "G₀W₀'s edges aren't shown to be better than the hybrids'. It has no vertex terms or vibrations, its gap of Si is 1.41 eV, or 26% over the 1.12 measured at room temperature, and a start from r²SCAN made seven crystals' gaps 6 to 15% narrower.", "Si₀.₇₅Ge₀.₂₅": {"valence": -0.55, "conduction": 0.63}}}, "binding_energy_eV": {"against a free H atom": {"with both in charge 0": {"HSE06": 2.98, "HISS": 3.15, "r²SCAN": 2.92}, "with both in charge −1": {"HSE06": 2.2, "HISS": 2.36, "r²SCAN": 2.3}, "at the valence edge": {"HSE06": 2.98, "HISS": 3.15, "r²SCAN": 2.92}, "at mid-gap": {"HSE06": 2.96, "HISS": 3.15, "r²SCAN": 2.84}, "at the conduction edge": {"HSE06": 2.5, "HISS": 2.69, "r²SCAN": 2.55}}, "against interstitial H, as found at one place 8.3 Å into the Si₀.₇₅Ge₀.₂₅": {"at the valence edge, where HSE06 gives that the charge +1": {"HSE06": 1.82, "r²SCAN": 1.87}, "at mid-gap, where HSE06 gives that the charge −1": {"HSE06": 2.26, "r²SCAN": 2.0}, "at the conduction edge, where HSE06 gives that the charge −1": {"HSE06": 1.34, "r²SCAN": 1.43}}}, "reaction_energy_at_mid-gap_eV": {"exchanging atoms with H₂ molecules": {"HSE06": -0.7, "HISS": -0.89, "r²SCAN": -0.5}}, "effect on the gap of Si₀.₇₅Ge₀.₂₅": {"bare, it has a deep level in the gap; with the passivant, it is neutral across the gap": ["HSE06", "HISS", "TASK", "r²SCAN"]}, "lowest_held_charges_as_the_Fermi_level_rises_through_that_gap": {"bare": {"HSE06": ["0", "−1"], "HISS": ["0", "−1"], "TASK": ["0", "−1"], "r²SCAN": ["0", "−1"]}, "passivated": {"HSE06": ["0"], "HISS": ["0"], "TASK": ["0"], "r²SCAN": ["0"]}}, "charge_transition_levels_eV": {"bare": {"+1/0": {"HSE06": -0.19, "HISS": -0.15, "TASK": -0.68, "r²SCAN": -0.48}, "0/−1": {"HSE06": 0.43, "HISS": 0.71, "TASK": 0.26, "r²SCAN": 0.2}}, "passivated": {"0/−1": {"HSE06": 1.22, "HISS": 1.5, "TASK": 0.96, "r²SCAN": 0.82}}}, "agreement_of_the_functionals": {"spread_of_the_binding_energy_at_mid-gap": "0.31 eV, or 10% of HSE06's binding energy", "all_give_the_reaction_with_the_elements_one_sign": true}, "bare_at_mid-gap_in_HSE06": [{"charge": "−1", "net_spin_moment_mu_B": 0, "atoms": [{"atom": "N209", "bonds_angstrom": {"Si75": 1.816, "Si80": 1.816, "Si96": 1.826}, "bond_angles_degrees": [117.4, 119.1, 122.2], "iao_charge": -0.98}], "new_bonds_angstrom": {"Si75–N209": 1.82, "Si80–N209": 1.82, "Si96–N209": 1.83}, "largest_move_of_a_host_atom_angstrom": {"within 5 Å": 0.44, "beyond": 0.24}, "included_correction_for_periodic_images_eV": 0.02}], "passivated_in_HSE06": [{"charge": "0", "net_spin_moment_mu_B": 0, "atoms": [{"atom": "N209", "bonds_angstrom": {"Si80": 1.793, "Si75": 1.794, "Ge91": 1.977}, "bond_angles_degrees": [117.4, 118.4, 120.6], "iao_charge": -0.93}, {"atom": "H210", "bonds_angstrom": {"Si96": 1.477}, "iao_charge": -0.07}], "new_bonds_angstrom": {"Si75–N209": 1.79, "Si80–N209": 1.79, "Ge91–N209": 1.98, "Si96–H210": 1.48}, "largest_move_of_a_host_atom_angstrom": {"within 5 Å": 0.45, "beyond": 0.29}, "included_correction_for_periodic_images_eV": 0.0, "near_atoms_angstrom": {"N209": [0.53, -0.5, -0.79], "H210": [-0.53, 0.5, 0.79], "Ge91": [1.54, -1.41, 0.65], "Si80": [-0.83, -1.37, -1.57], "Si75": [1.35, 0.86, -1.63], "Si96": [-1.49, 1.48, 1.34], "Si85": [-2.43, -2.63, -0.25], "Si83": [2.65, 2.44, -0.39], "Si87": [-2.69, 2.65, -0.27], "Ge71": [-2.39, -0.09, -2.94], "Si72": [0.1, 2.4, -2.98], "Si104": [-0.22, 2.99, 2.47], "Ge103": [-2.79, 0.32, 2.9], "Ge95": [-3.77, -1.13, 1.13], "Si81": [2.99, -2.91, -0.43], "Si70": [0.19, -2.9, -3.05], "Ge67": [2.95, -0.15, -3.07], "O196": [0.4, 2.19, 3.75], "O191": [-0.05, -0.38, 4.47]}}, {"charge": "−1", "net_spin_moment_mu_B": 1, "atoms": [{"atom": "N209", "bonds_angstrom": {"H210": 1.034, "Si75": 1.757, "Si80": 1.76}, "bond_angles_degrees": [108.5, 109.1, 136.8], "iao_charge": -0.96}, {"atom": "H210", "bonds_angstrom": {"N209": 1.034}, "iao_charge": 0.27}, {"atom": "Si96", "bonds_angstrom": {"Si104": 2.28, "Si87": 2.346, "Ge103": 2.36}, "bond_angles_degrees": [102.2, 104.5, 111.0], "iao_charge": -0.13, "iao_charge_in_the_clean_stack": -0.08}], "new_bonds_angstrom": {"Si75–N209": 1.76, "Si80–N209": 1.76, "N209–H210": 1.03}, "largest_move_of_a_host_atom_angstrom": {"within 5 Å": 0.3, "beyond": 0.22}, "hirshfeld_spins": {"Si96": 0.45, "Ge91": 0.1}, "hyperfine_couplings_MHz": [{"atom": "Si96", "isotope": "Si-29", "isotropic": -444.7, "principal_values": [-560.3, -387.6, -386.2]}, {"atom": "Ge91", "isotope": "Ge-73", "isotropic": -83.0, "principal_values": [-92.9, -78.1, -78.0]}, {"atom": "Si104", "isotope": "Si-29", "isotropic": -28.9, "principal_values": [-36.2, -26.2, -24.2]}, {"atom": "Si87", "isotope": "Si-29", "isotropic": -1.6, "principal_values": [-10.1, 2.1, 3.2]}], "localised_orbitals": [{"eV": 0.45, "spin": "up", "filling": 1.0, "share_on_the_near_atoms": 0.71, "largest_shares": {"Si96": 0.22, "Ge91": 0.18, "H210": 0.06, "Si81": 0.04}}], "included_correction_for_periodic_images_eV": 0.02}], "hydrogen's_vibrations_in_r²SCAN": {"charge": "0", "stretches_with_only_that_bond's_atoms_moving_per_cm": [{"bond": "Si96–H210", "length_angstrom": 1.477, "with_H": {"harmonic": 2245, "anharmonic_fundamental": 2168}, "with_D": {"harmonic": 1615, "anharmonic_fundamental": 1575}}], "harmonic_modes_of_its_H_with_all_other_atoms_held_per_cm": [547, 592, 2211], "their_zero_point_energy_eV": {"H": 0.208, "D": 0.147}}, "higher_forms_with_the_passivant": {"charge 0": {"HSE06": [{"eV_higher": 0.11, "net_spin_moment_mu_B": 0, "new_bonds_angstrom": {"Si75–N209": 1.83, "Si80–N209": 1.83, "Ge91–H210": 1.52, "Si96–N209": 1.84}}], "r²SCAN": [{"eV_higher": 0.31, "net_spin_moment_mu_B": 0, "new_bonds_angstrom": {"Si75–N209": 1.95, "Si80–N209": 1.95, "Si96–N209": 1.98, "N209–H210": 1.09}}, {"eV_higher": 0.42, "net_spin_moment_mu_B": 0, "new_bonds_angstrom": {"Si75–N209": 1.91, "Si80–N209": 1.91, "Ge91–N209": 2.14, "N209–H210": 1.09}}, {"eV_higher": 0.5, "net_spin_moment_mu_B": 0, "new_bonds_angstrom": {"Si75–N209": 1.78, "Si80–N209": 1.79, "N209–H210": 1.03}}, {"eV_higher": 0.58, "net_spin_moment_mu_B": 0, "new_bonds_angstrom": {"Si75–N209": 1.81, "Si80–N209": 1.79, "Si89–Si96": 2.34, "Ge91–N209": 1.99, "Si96–H210": 1.48, "Ge103–Si104": 2.46}, "broken_bonds_angstrom": {"Si89–Si104": 3.56, "Si96–Ge103": 3.6}}, {"eV_higher": 0.73, "net_spin_moment_mu_B": 0, "new_bonds_angstrom": {"Si75–N209": 1.84, "Si80–N209": 1.84, "Ge91–H210": 1.74, "Si96–N209": 1.85, "Si99–H210": 1.64}}, {"eV_higher": 1.26, "net_spin_moment_mu_B": 0, "new_bonds_angstrom": {"Si80–N209": 1.98, "Ge91–N209": 2.17, "Si96–N209": 1.93, "N209–H210": 1.03}}]}, "charge −1": {"r²SCAN": [{"eV_higher": 0.05, "net_spin_moment_mu_B": 1, "new_bonds_angstrom": {"Si75–N209": 1.76, "Si80–N209": 1.76, "N209–H210": 1.04}}, {"eV_higher": 0.22, "net_spin_moment_mu_B": 1, "new_bonds_angstrom": {"Si75–N209": 1.69, "Si80–N209": 1.69, "Si96–H210": 1.48}}, {"eV_higher": 0.87, "net_spin_moment_mu_B": 1, "new_bonds_angstrom": {"Si75–N209": 1.78, "Si80–N209": 1.8, "Si96–N209": 1.8, "Ge103–H210": 1.54}, "broken_bonds_angstrom": {"Si96–Ge103": 3.38}}, {"eV_higher": 1.3, "net_spin_moment_mu_B": 1, "new_bonds_angstrom": {"Si75–N209": 1.79, "Si80–N209": 1.78, "Si80–H210": 1.53, "Si96–N209": 1.83}, "broken_bonds_angstrom": {"Si80–Si85": 3.4}}]}}, "charges_tried_and_not_held_with_the_passivant": {"r²SCAN": {"+2": "a hole lay in the stack's own filled states, wholly or in part"}}, "run_times": ["r²SCAN relaxation in our DFT code, 25 runs (208 to 209 atoms): 37 to 507 s each on 16 vCPUs (AMD EPYC, AMD EPYC 9755, AMD EPYC 9R45, Intel Xeon, Intel Xeon 6975P-C, Intel Xeon Platinum 8488C).", "search of the defect's forms with the learned potential PET-MAD, 6 runs (208 to 209 atoms): 206 to 452 s each on 16 vCPUs (AMD EPYC, Intel Xeon).", "r²SCAN single point with a search for lower states in our DFT code, 4 runs (208 to 209 atoms): 89 to 239 s each on 16 vCPUs (AMD EPYC, AMD EPYC 9R45, Intel Xeon 6975P-C).", "r²SCAN rough single points on the proposed forms in our DFT code, 18 runs (208 to 209 atoms): 27 to 177 s each on 16 vCPUs (AMD EPYC, AMD EPYC 9755, Intel Xeon, Intel Xeon 6975P-C).", "r²SCAN relaxation in our DFT code, 59 runs (208 to 209 atoms): 11 to 29 s each on one H100.", "relaxations with a learned potential, and not DFT, 18 runs (208 to 209 atoms): 2 to 15 s each on one shared H100.", "r²SCAN single point with a search for lower states in our DFT code, 10 runs (208 to 209 atoms): 11 to 30 s each on one H100.", "HSE06 relaxation in our DFT code, 8 runs (208 to 209 atoms): 219 to 1,357 s each on 16 vCPUs (AMD EPYC, AMD EPYC 9755, AMD EPYC 9R45, Intel Xeon, Intel Xeon 6975P-C).", "HSE06 single point with a search for lower states in our DFT code, 6 runs (208 to 209 atoms): 29 to 34 s each on one H100.", "HSE06 relaxation in our DFT code, 9 runs (208 to 209 atoms): 15 to 21 s each on one H100.", "HISS single point with a search for lower states in our DFT code, 5 runs (208 to 209 atoms): 44 to 47 s each on one H100.", "HISS single point with a search for lower states in our DFT code (208 atoms): 58 s on one H200.", "TASK single point with a search for lower states in our DFT code, 5 runs (208 to 209 atoms): 13 to 18 s each on one H100.", "TASK single point with a search for lower states in our DFT code (208 atoms): 91 s on 16 vCPUs (AMD EPYC).", "r²SCAN displacements of hydrogen in our DFT code (209 atoms): 403 s on 16 vCPUs (Intel Xeon 6975P-C).", "HSE06 single point with a search for lower states in our DFT code, 3 runs (209 atoms): 539 to 1,024 s each on 32 vCPUs (AMD EPYC 9755, Intel Xeon)."]}